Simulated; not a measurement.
{"formula": "Sr2PdSn3", "space_group": "Cm", "property": "optical response and colour of a metal", "method": {"name": "r²SCAN", "program": "dft", "known_error": "In our tests on 21 metals, its reflectance near 633 nm missed the measured one by 4 percentage points in the median, but by 19 to 28 in copper, TiN and AuAl₂, and in an earlier test by 38 in VN."}, "notes": ["The spectrum is that of independent particles, without local fields or spin–orbit coupling. The free electrons' damping isn't calculated, but taken as 0.1 eV. The transitions between bands are smeared by 0.1 eV, and their lifetimes, which would smooth peaks and dips, are left out.", "A reflectance is a flat surface's at normal incidence, and the colour is that of its mirror reflection in daylight. They and ε are means over polarisations. The film is free-standing and has that mean ε, and the sunlight is AM1.5G. The sphere is far smaller than the wavelength, and a value for a range is a mean over photon energy.", "The lowest plasmon is taken as the first energy at which ε₁ rises through zero with an ε₂ under 2, or under 5 if that zero is sharp. The strongest peak of energy loss can lie far higher. Over 8 eV ε₁ often grazes zero, so the plasmon can be many eV wide, and another zero could have counted. Its energy hasn't been tested against measurement."], "structure": {"cell": {"a": 11.389, "b": 5.006, "c": 8.062, "beta": 133.72}, "sites": [["Sr", "2a", 0, 0, 0], ["Sr", "2a", 0.1056, 0, 0.6013], ["Pd", "2a", 0.3728, 0, 0.554], ["Sn", "2a", 0.3855, 0, 0.2163], ["Sn", "2a", 0.6814, 0, 0.9692], ["Sn", "2a", 0.7243, 0, 0.4016]], "relaxed_in": "r²SCAN", "starting_structure": "a calculated one from the Alexandria database"}, "values": {"unscreened_plasma_energy_of_free_electrons_eV": 2.65, "least_unscreened_plasma_energy_over_polarisations_eV": 2.15, "polarisation_of_plasmon_and_onset": "in the direction in which the crystal conducts best", "lowest_plasmon_eV": 11.86, "interband_onset_eV": null, "reflectance_percent": {"450 nm": 52, "550 nm": 54, "633 nm": 52, "650 nm": 52}, "permittivity_at_633_nm": {"ε1": 3.7, "ε2": 22}, "interband_ε2": {"0.5 eV": 35, "0.75 eV": 29, "1 eV": 34, "1.25 eV": 26, "1.5 eV": 21, "2 eV": 22, "3 eV": 13, "5 eV": 5.5}, "colour_CIELAB": {"L*": 78, "a*": -1, "b*": 1, "C*": 1}, "sunlight_absorbed_by_an_opaque_piece_percent": 46, "daylight_through_a_10_nm_film_percent": 22, "width_of_hyperbolic_range_eV": 0.0, "absorption_of_a_small_sphere_in_water_um2_per_um3": {"400 to 700 nm": 15, "700 to 1350 nm": 5.3}, "mean_interband_ε2_from_800_to_2500_nm": 29}, "ground_state": {"method": "r²SCAN", "program": "dft", "energy_above_hull_meV_per_atom": 63, "magnetic_order": "none"}, "notes_on_the_results": {"notes": ["The free electrons' plasma energy is 2.65 eV (3.1 along b, 2.6 at 56° from c and 2.1 at 12° from a). The plasmon is given for light polarised in the direction in which the crystal conducts best. That polarisation's ε₁ first rises through zero at 1.48 eV, but with an ε₂ of 19 that is too damped to count as a plasmon. The lowest zero that is sharp, or has little loss, is the plasmon at 11.86 eV.", "Up to 8 eV, the mean ε₂ of the transitions between bands has a local peak of 35 at 1.0 eV. For light polarised in the direction in which the crystal conducts best, the ε₂ of the transitions between bands is already over 1 at 0.3 eV, the lowest energy that is looked at, so no onset is given. A clear window, in which it stays under 1 just above the plasmon, is looked for only where the plasmon lies under 5 eV.", "At 633 nm, depending on the polarisation, the reflectance runs from 47 to 57%, a contrast of 10 points.", "The absorption of a small sphere of it in water has no strong, clear peak between 0.5 and 5 eV, but rises to 94 μm² per μm³ by 5 eV. The sphere's plasmon needs ε₁ near −3.5 and a small ε₂.", "From 0.3 eV, the lowest energy that is looked at, to 1.48 eV, ε₁ is negative for one polarisation and positive for another, and that is the widest of several such stretches. But to count as hyperbolic it has to be larger in size than ε₂ in both, and no such range is 0.05 eV wide. Within that stretch it comes nearest at 0.36 eV, where ε is −24 + 78i along b and 12 + 37i along a."]}, "run_times": {"this_property": ["r²SCAN single point with independent-particle optics (6 atoms, 360 k-points, 102 bands, k·p interpolation between the k-points): 2.4 min on 4 vCPUs (AMD EPYC)."]}}